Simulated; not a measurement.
{"formula": "La3Ag2Al", "space_group": "P-3m1", "property": "relaxed structure and formation energy", "method": {"name": "r²SCAN", "program": "dft", "known_error": "On alloys and other crystals with few anions or none in our tests, it missed measured formation enthalpies by 0.05 eV per atom and volumes by 1.5% on average. Its competing phases and elements may have used any of our builds. Put on one zero, their energies agreed within 0.13 meV per atom in nine of ten, but about one magnetic run in fifty ended in another state."}, "notes": ["A learned potential took the relaxation's first steps, and DFT finished it. No distortion of lower symmetry was looked for, except any that an order of spins or orbitals brings, so the crystal may be unstable against one.", "The hull is built from a list of measured and predicted phases of these elements, in the same method. Most of those were relaxed by a learned potential and then loosely by DFT, which in a few left the potential's cell as it was.", "In our tests the cohesive energies of 22 transition metals missed by 0.4 eV per atom on average, and a compound carries its elements' errors in proportion.", "The states at the Fermi level are averaged over about 0.1 eV.", "A label such as La1 counts that element's sites, in the structure's order.", "The formation energy is relative to double hcp La, fcc Ag and fcc Al."], "caution": "Some of these results are doubtful; see the notes after them.", "structure": {"cell": {"a": 5.406, "c": 13.274}, "sites": [["La", "2c", 0, 0, 0.2512], ["La", "2d", "1/3", "2/3", 0.0807], ["La", "2d", "1/3", "2/3", 0.5813], ["Ag", "1a", 0, 0, 0], ["Ag", "1b", 0, 0, 0.5], ["Ag", "2d", "1/3", "2/3", 0.3268], ["Al", "2d", "1/3", "2/3", 0.8306]], "relaxed_in": "r²SCAN", "before_relaxation": {"source": "a calculated one from the Alexandria database", "space_group": "P-3m1", "cell": {"a": 5.41, "c": 13.282}, "sites": [["La", "2c", 0, 0, 0.2498], ["La", "2d", "1/3", "2/3", 0.0805], ["La", "2d", "1/3", "2/3", 0.5821], ["Ag", "1a", 0, 0, 0], ["Ag", "1b", 0, 0, 0.5], ["Ag", "2d", "1/3", "2/3", 0.3262], ["Al", "2d", "1/3", "2/3", 0.8309]]}}, "values": {"formation_energy_eV_per_atom": -0.296, "energy_above_hull_meV_per_atom": 38, "cohesive_energy_eV_per_atom": 3.82, "band_gap_eV": 0.0, "states_at_fermi_level_per_eV_per_atom": 0.89, "unenhanced_sommerfeld_coefficient_mJ_per_K2_per_mol_of_atoms": 2.09, "density_g_per_cm3": 6.52, "volume_Å3_per_atom": 28.0, "magnetic_order": "ferromagnetic", "kind_of_order_is_decided_in_this_method": false, "net_moment_μB_per_formula_unit": 0.29, "dimensions_of_bonding": 3, "is_polar": false, "nearest_neighbours_Å": {"La–Ag": 3.27, "La–Al": 3.3}, "neighbours": {"La1": "5 Ag (3 at 3.28, 1 at 3.30 and 1 at 3.33 Å), 3 Al at 3.30 Å and 6 La (3 at 3.83 and 3 at 3.86 Å)", "La2": "4 Ag (1 at 3.27 and 3 at 3.30 Å), 4 Al (1 at 3.32 and 3 at 3.34 Å) and 6 La (3 at 3.79 and 3 at 3.86 Å)", "La3": "7 Ag (3 at 3.30, 3 at 3.35 and 1 at 3.38 Å), 1 Al at 3.31 Å and 6 La (3 at 3.79 and 3 at 3.83 Å)", "Ag1, Ag2 and Ag3": "8 La at 3.27 to 3.38 Å", "Al": "8 La at 3.30 to 3.34 Å"}, "shortest_distances_of_other_pairs_Å": {"Ag–Al": 3.76, "Ag–Ag": 3.88}, "lowest_mixture_of_other_formulas": [{"formula": "LaAg", "space_group": "Pnma", "share_of_atoms": 0.667, "formation_energy_eV_per_atom": -0.268, "structure_is_by_analogy": true}, {"formula": "LaAl", "space_group": "Cmcm", "share_of_atoms": 0.333, "formation_energy_eV_per_atom": -0.466, "structure_is_from": "the Materials Project"}], "energy_above_that_mixture_meV_per_atom": 38}, "notes_on_the_results": {"notes": ["Another structure of this formula, one from Alexandria in space group P4/mmm, lies 12 meV per atom below the crystal. That structure has a formation energy of −0.308 eV per atom and 27.8 Å³ per atom, and is listed with 6 atoms in its primitive cell. On its own mesh of k-points, that structure's gap is zero in r²SCAN.", "The magnetic order is undecided, since the lowest states are too close to rank with confidence. DFT often gives a metal weak moments that the real one lacks, so this one's may not be real."]}, "run_times": {"relaxation_and_ground_state": ["The learned potential PET-MAD, first guess at the structure, which DFT may not use (12 atoms): 11 s on 4 vCPUs (AMD EPYC).", "r²SCAN single point, 10 runs (12 atoms): from 17 s (36 k-points, spin-polarised) to 45 s (144 k-points, spin-polarised, light settings) on 4 vCPUs, summing to 4.5 min.", "r²SCAN single point (12 atoms, 243 k-points, spin-polarised): 22 s on 16 vCPUs (Intel Xeon).", "r²SCAN relaxation (12 atoms, 144 k-points, spin-polarised, 5 steps): 28 s on 16 vCPUs (Intel Xeon).", "r²SCAN single point with band energies (12 atoms, 243 k-points, bands at 69 k-points, spin-polarised): 22 s on 16 vCPUs (AMD EPYC).", "Together these used 38 vCPU-minutes."]}}